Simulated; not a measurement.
{"formula": "LiBaHf2F11", "space_group": "I4/m", "property": "refractive index and optical absorption", "method": {"name": "r²SCAN by independent particles, moved to HSE06's gap, without excitons, local fields, phonons or spin–orbit coupling", "program": "dft", "known_error": "In our tests on 54 crystals with direct gaps over 1.2 eV, it missed the refractive index measured below the gap by 3% on average, while Abbe numbers were about a quarter too high, and absorption near the edge was often only half the measured."}, "notes": ["The onsets rest on HSE06's gap, which is too narrow in such halides, and leave out excitons, which lower a real edge and so take back part of that error. In our tests on five, that gap lay from 1.5 eV under the measured edge of absorption to 0.3 above it.", "The remaining notes are on the crystal's structure and ground state.", "The gap of a halide in r²SCAN is typically 25 to 35% too narrow, by our tests."], "values": {"refractive_index_at_long_wavelengths": 1.55, "electronic_permittivity": 2.42, "refractive_index_at_589_nm": 1.56, "refractive_index_at_589_nm_by_polarisation": {"across c": 1.56, "along c": 1.57}, "birefringence_at_long_wavelengths": 0.013, "birefringence_at_589_nm": 0.014, "abbe_number": 98, "onset_of_direct_absorption_at_1_per_μm_eV": 9.16, "onset_above_band_gap_eV": 0.11, "onset_of_direct_absorption_at_10_per_μm_eV": 9.43, "direct_absorption_at_589_nm_per_μm": 0, "efficiency_of_an_ideal_solar_cell_0.5_μm_thick_by_direct_absorption_percent": 0.0}, "structure": {"cell": {"a": 8.152, "c": 11.242}, "sites": [["Li", "4d", 0, 0.5, 0.25], ["Ba", "4e", 0, 0, 0.1929], ["Hf", "8h", 0.215, 0.3635, 0], ["F", "4c", 0, 0.5, 0], ["F", "8h", 0.12, 0.8123, 0], ["F", "16i", 0.0734, 0.2055, 0.3958], ["F", "16i", 0.1111, 0.3257, 0.1637]], "relaxed_in": "r²SCAN", "starting_structure": "a guess, made by putting other elements into another crystal's structure, and relaxing or resizing it with learned potentials"}, "ground_state": {"method": "r²SCAN", "program": "dft", "energy_above_hull_meV_per_atom": 0, "magnetic_order": "none"}, "notes_on_the_results": {"notes": ["Every transition is moved up by 1.62 eV, which makes the least direct gap 9.06 eV, as in HSE06. That is also its band gap.", "The transition across r²SCAN's least direct gap, at Γ, is forbidden or nearly so: its Kane energy 2|p|²/m is under 0.01 eV. The first transition at that point whose mean Kane energy is 1 eV or more lies 1.26 eV higher.", "Some polarisation reaches 1 per μm at 9.14 eV, and at 9.30 eV all of them do, a spread of 0.16 eV. By axis, it is first reached at 9.30 eV across c and 9.14 eV along c.", "Up to 16 eV, the mean ε₂, smoothed by 0.1 eV, has peaks of 0.52 at 9.5 eV, 2.7 at 11.6 eV, 4.0 at 13.1 eV and 4.1 at 13.9 eV."]}, "run_times": {"this_property": ["HSE06 single point with band energies (30 atoms, 16 k-points, bands at 3 k-points): 47 s on 16 vCPUs (AMD EPYC).", "r²SCAN single point with independent-particle optics (30 atoms, 4×4×4 k-mesh, 267 bands, k·p interpolation between the k-points): 3.3 min on 4 vCPUs (Intel Xeon).", "r²SCAN single point with independent-particle optics (30 atoms, 4×4×4 k-mesh, 1 k-point for the optics, 93 empty bands): 84 s on 4 vCPUs (Intel Xeon).", "Together these used 31 vCPU-minutes."]}}